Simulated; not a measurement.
{"formula": "EuAg2Te2", "space_group": "P-3m1", "property": "refractive index and optical absorption", "method": {"name": "r²SCAN+rVV10 by independent particles, moved to HSE06's gap, without excitons, local fields, phonons or spin–orbit coupling", "program": "dft", "known_error": "In our test on PbTe, whose gap spin–orbit coupling nearly closes, this method falsely made it a solar cell of 28% efficiency."}, "notes": ["Spin–orbit coupling, which is left out, may change the gap and this spectrum.", "The onsets share the error of HSE06's gap. In our tests on three rock-salt chalcogenides of divalent europium, HSE06's gap was 1 to 1.5 eV narrower than the measured one, and we have no test on its other compounds.", "The remaining notes are on the crystal's structure and ground state.", "r²SCAN can make the volume of a compound of divalent Eu 5% too small.", "r²SCAN puts europium's filled 4f states too high, so the real gap may be much wider than r²SCAN's.", "The ground state's two gaps alone don't show whether spin–orbit coupling has inverted the bands.", "With spin–orbit coupling a gap in r²SCAN+rVV10 is usually too narrow, unless the bands are inverted, so it needn't be nearer the real one than the gap without.", "r²SCAN+rVV10 can choose the wrong magnetic order, or give one to a crystal that really has none."], "caution": "Some of these results are doubtful; see the notes after them.", "values": {"refractive_index_at_long_wavelengths": 2.85, "electronic_permittivity": 8.14, "refractive_index_at_589_nm": 3.37, "refractive_index_at_589_nm_by_polarisation": {"across c": 3.48, "along c": 3.17}, "birefringence_at_long_wavelengths": 0.048, "birefringence_at_589_nm": 0.307, "abbe_number": null, "onset_of_direct_absorption_at_1_per_μm_eV": 1.41, "onset_above_band_gap_eV": 0.03, "onset_of_direct_absorption_at_10_per_μm_eV": 2.05, "direct_absorption_at_589_nm_per_μm": 15, "efficiency_of_an_ideal_solar_cell_0.5_μm_thick_by_direct_absorption_percent": 30.4}, "structure": {"cell": {"a": 4.633, "c": 7.537}, "sites": [["Ag", "2d", "1/3", "2/3", 0.3769], ["Eu", "1a", 0, 0, 0], ["Te", "2d", "1/3", "2/3", 0.757]], "relaxed_in": "r²SCAN+rVV10", "starting_structure": "a calculated one from the Alexandria database"}, "ground_state": {"method": "r²SCAN+rVV10", "program": "dft", "energy_above_hull_meV_per_atom": 15, "magnetic_order": "ferromagnetic", "kind_of_order_is_decided_in_this_method": false}, "notes_on_the_results": {"notes": ["Spin–orbit coupling takes much of r²SCAN+rVV10's gap, so this spectrum, which lacks it, may be far from the real one.", "Every transition is moved up by 1.14 eV, which makes the least direct gap 1.38 eV, as in HSE06. That is also its band gap.", "The transition across r²SCAN+rVV10's least direct gap, at Γ, is allowed: its Kane energy 2|p|²/m is 1.72 eV, as a mean over polarisations (1.5 across c and 2.2 along c). That is summed over the 3 transitions within about 0.03 eV of the lowest.", "The polarisations' onsets lie close together: their spread, from where one reaches 1 per μm to where all do, is 0.02 eV.", "Up to 8 eV, the mean ε₂, smoothed by 0.1 eV, has peaks of 4.5 at 2.3 eV and 12 at 5.2 eV.", "Light of 589 nm lies above the direct gap, so the index there is the real part of a complex one, which we haven't tested and which can change fast with the wavelength. The mean index doesn't rise from 656 nm to 486, where it is 3.29 and 2.77, so it has no Abbe number.", "Sunlight (AM1.5G) offers 33.6 mA/cm² above the band gap of 1.38 eV, of which a film 500 nm thick on a mirror, with no reflection at its front, absorbs 30.5. With only the radiative loss of a perfect absorber with that gap, a film's efficiency would be 30.4%. That is as uncertain as the absorption near the edge.", "The shift exceeds the gap that it corrects, so the strength of the absorption near the edge is uncertain. Where that absorption is strong, the index is uncertain too, even at long wavelengths. In a magnet one shift for all transitions is crude, and those within an ion's own shell, which colour many such crystals, are missing. r²SCAN+rVV10 misplaces the f levels of Eu, so the transitions from or to them are unreliable.", "The remaining notes are on the crystal's structure and ground state.", "Learned potentials relaxed some other structures of this formula and put them higher, and DFT didn't calculate them, so one may still be lower.", "The magnetic order is undecided, since the lowest states are too close to rank with confidence.", "The gap depends on the order: in r²SCAN+rVV10 and on the same k-points, another state, with opposed spins and no net moment, has a gap that is 0.13 eV wider."]}, "run_times": {"this_property": ["HSE06 single point with band energies (5 atoms, 75 k-points, bands at 6 k-points, spin-polarised): 28 s on 16 vCPUs (Intel Xeon).", "r²SCAN+rVV10 single point with independent-particle optics (5 atoms, 384 k-points, 85 bands, k·p interpolation between the k-points, spin-polarised): 2.0 min on 4 vCPUs (Intel Xeon).", "r²SCAN+rVV10 single point with independent-particle optics (5 atoms, 384 k-points, 1 k-point for the optics, 20 empty bands, spin-polarised): 99 s on 4 vCPUs (Intel Xeon).", "Together these used 22 vCPU-minutes."]}}